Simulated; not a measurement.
{"formula": "Li3Ag2Ge3", "space_group": "Pn-3m", "property": "Seebeck coefficient against doping and temperature", "of": {"carriers": "electrons"}, "method": {"name": "Boltzmann equation at a constant relaxation time, on HSE06's bands with spin–orbit coupling, as our own script fitted them to its levels and r²SCAN's", "program": "The DFT code and BoltzTraP2 26.3.1", "known_error": "In our tests on five undoped semimetals at 300 K, it had the wrong sign in two, and missed the measured coefficients by 8 to 79 μV/K, while it gave another, Fe₂VAl, a false gap of about 1 eV. In later tests with the DFT code on ScAs and WSi₂, whose bands overlap by over 1 eV, it had the right signs, and missed their small coefficients by up to 7 μV/K. Our only test on a doped crystal whose bands overlap by over 0.1 eV in r²SCAN was Cu₃SbSe₄, which is really a semiconductor, and there it missed measured coefficients by up to 370 μV/K."}, "notes": ["Each mass is that of one parabolic band with as many electrons and the same conductivity or Seebeck coefficient. Those are of the electrons alone, and count the undoped crystal's own among them.", "While one sign of carrier conducts, the coefficient depends on how the relaxation time changes with energy, and not on its length. The second set of values has scattering in proportion to the density of states, which in doped crystals missed measurements by more, nearly always falling short, and sometimes had the wrong sign. Among undoped semimetals it had the measured sign in CoSi, NbP, NbAs, TaAs and ScAs, but on r²SCAN's bands not in Fe₂VAl.", "Doping only moves the Fermi level in the static crystal's bands, which is crude at 10²¹ per cm³. Phonon drag and polarons are left out, and whether the crystal can be so doped or so heated isn't calculated."], "caution": "Some of these results are doubtful; see the notes after them.", "structure": {"origin_choice": 2, "cell": {"a": 6.378}, "sites": [["Li", "2a", 0.25, 0.25, 0.25], ["Li", "4b", 0, 0, 0], ["Ag", "4c", 0.5, 0.5, 0.5], ["Ge", "6d", 0.25, 0.75, 0.75]], "relaxed_in": "r²SCAN", "starting_structure": "a calculated one from the Materials Project"}, "values": {"net_doping_per_cm3": [1e+18, 1e+19, 1e+20, 1e+21], "seebeck_coefficient_microvolt_per_K": {"300 K": [null, null, -16, null], "600 K": [-17, -17, -20, -32], "900 K": [-17, -17, -19, -33]}, "seebeck_coefficient_with_scattering_by_density_of_states_microvolt_per_K": {"300 K": [5, 4, 4, -7], "600 K": [8, 8, 7, -3], "900 K": [12, 11, 11, 2]}, "conductivity_over_relaxation_time_1e18_per_ohm_m_s": {"300 K": [380, 380, 390, 500], "600 K": [420, 420, 420, 500], "900 K": [450, 450, 460, 510]}, "undoped_seebeck_coefficient_microvolt_per_K": {"300 K": null, "600 K": -17, "900 K": -17}, "undoped_seebeck_coefficient_with_scattering_by_density_of_states_microvolt_per_K": {"300 K": 5, "600 K": 8, "900 K": 12}, "undoped_conductivity_over_relaxation_time_1e18_per_ohm_m_s": {"300 K": 380, "600 K": 420, "900 K": 450}, "undoped_carriers_of_each_sign_per_cm3": {"300 K": 7.6e+20, "600 K": 8.5e+20, "900 K": 9.8e+20}, "fermi_level_above_the_conduction_band_bottom_eV": {"300 K": [0.43, 0.43, 0.44, 0.52], "600 K": [0.43, 0.43, 0.44, 0.52], "900 K": [0.42, 0.42, 0.43, 0.51]}, "conductivity_mass_in_electron_masses": {"300 K": [0.1, 0.1, 0.1, 0.11], "600 K": [0.11, 0.11, 0.11, 0.12], "900 K": [0.12, 0.12, 0.12, 0.13]}, "seebeck_mass_in_electron_masses": {"300 K": [null, null, null, null], "600 K": [1.5, 1.5, 1.5, 1.5], "900 K": [1.4, 1.4, 1.4, 1.4]}, "highest_power_factor_over_relaxation_time_1e10_W_per_m_K2_s": {"300 K": null, "600 K": null, "900 K": 56}, "doping_at_that_power_factor_per_cm3": {"300 K": null, "600 K": null, "900 K": 1e+21}, "seebeck_coefficient_at_that_power_factor_microvolt_per_K": {"300 K": null, "600 K": null, "900 K": -33}, "overlap_of_these_bands_eV": 1.44}, "ground_state": {"method": "r²SCAN", "program": "dft", "energy_above_hull_meV_per_atom": 127, "magnetic_order": "none"}, "notes_on_the_results": {"notes": ["The bands are r²SCAN's, corrected by a fit to HSE06's own levels at 46 k-points. Near the edges the fit misses a point that is left out of it by about 8 meV, on average.", "The bands have an overlap of 1.44 eV, against an overlap of 1.32 eV in r²SCAN with spin–orbit coupling. A narrow gap or an overlap can change much with the method, and these results with it.", "Within 0.3 eV of their bottom, the conduction bands have minima at a point near k = (0.42, 0, 0) (6 valleys), at R (one valley, 0.08 eV higher), at X (3 valleys, 0.11 eV higher), at R (one valley, 0.14 eV higher) and further off at other points. Here k is in the reciprocal axes of the conventional cell. Valleys with a barrier of under 15 meV between them count as one. Where two bands cross, the interpolation can make the crossing look like a valley.", "The sums count the calculated bands' states within 1.2 eV of the band edges, with BoltzTraP2's limit on the Fermi function's argument (fd._FD_XMAX) set to 60. For the second set, our script finds the mean squared velocity at each energy in bins of 0.005 meV, on up to eight randomly shifted k-meshes.", "BoltzTraP2 interpolated the bands from 533 k-points that symmetry leaves distinct, and misses further points in and around the overlap by about 11 meV. As a check, the sums were repeated with those further points in the interpolation, and on a coarser mesh of the interpolated bands, each time with other random shifts. That changes the given tables of Seebeck coefficients and conductivities by 10% or less, with a coefficient's size taken as at least 86 μV/K and at most 500. Any that it changes by over 10%, or doesn't give, is null, as is an axis's coefficient wherever its conductivity is. So is any mass or power factor that rests on one, or itself changes by over 10%, or whose best doping isn't settled.", "If the real crystal has a gap, even HSE06 may leave it too narrow or closed, since the structure was relaxed without one, which can move the bonds that set it.", "The undoped crystal's own electrons and holes change the coefficient by 10 μV/K or more up to 10²¹ per cm³ at 300 K, up to 10²¹ at 600 K and up to 10²¹ at 900 K, and the second set's often at heavier doping and lower temperature too. Those values hang on the overlap, and on giving electrons and holes the same relaxation time.", "The undoped values hang on the overlap, and the coefficient above all on the assumption that electrons and holes have the same relaxation time. At 600 and 900 K the two sets disagree even in its sign, so the bands alone don't settle it.", "The highest power factor is sought among the dopings of 10¹⁷ to 10²¹ per cm³ that give the coefficient the carriers' own sign, and leave the Fermi level within 0.5 eV of the overlap. At 900 K it is still rising at one of those limits. At 900 K its coefficient is under 100 μV/K in size, so the carriers' own conduction of heat would leave a poor thermoelectric."]}, "run_times": {"this_property": ["r²SCAN+SOC single point with band energies, 11 runs (16 atoms, 256 k-points): from 23 s (bands at 4 k-points) to 2.6 min (bands at 77 k-points) on 16 vCPUs, summing to 9.8 min.", "Gaussian-process model of a hybrid's correction to the bands, 4 runs: 2 s each on 4 vCPUs (AMD EPYC), summing to 8 s.", "HSE06+SOC single point with band energies, 7 runs (16 atoms, 3×3×3 k-mesh, bands at 6 k-points, light settings): 52 s to 2.5 min each on 32 vCPUs (Intel Xeon), summing to 9.8 min.", "BoltzTraP2, band interpolation and Boltzmann transport, 3 runs (16 atoms, 19 bands): from 28 s to 90 s (both of those: 533 irreducible k-points) on 4 vCPUs (Intel Xeon), summing to 2.6 min.", "BoltzTraP2, band interpolation and search for valleys (16 atoms, 19 bands, 533 irreducible k-points): 6 s on 4 vCPUs (AMD EPYC).", "Together these used 8.0 vCPU-hours."]}}